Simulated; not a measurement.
{"formula": "Rb2Li2CeTe4", "space_group": "C2/m", "property": "relaxed structure and formation energy", "method": {"name": "r²SCAN+rVV10", "program": "dft", "known_error": "On compounds with a large volume per atom in our tests, it missed measured formation enthalpies by 0.06 eV per atom and volumes by 1.7% on average. Its competing phases and elements may have used any of our builds. Put on one zero, their energies agreed within 0.13 meV per atom in nine of ten, but about one magnetic run in fifty ended in another state."}, "notes": ["A learned potential took the relaxation's first steps, and DFT finished it. No distortion of lower symmetry was looked for, except any that an order of spins or orbitals brings, so the crystal may be unstable against one.", "The values with spin–orbit coupling rest on a further run, with no atom moved. All the others leave it out.", "The hull is built from a list of measured and predicted phases of these elements, in the same method. Most of those were relaxed by a learned potential and then loosely by DFT, which in a few left the potential's cell as it was.", "A label such as Te1 counts that element's sites, in the structure's order.", "The formation energy is relative to bcc Rb, bcc Li, fcc Ce and trigonal Te.", "Our list of phases has no other structure of this formula, so none was compared.", "r²SCAN leaves the 4f electron of trivalent Ce at the Fermi level, which can make an insulator a metal. A partly filled 4f shell has several states in r²SCAN, and a calculation can end in one that is up to 0.1 eV per atom above the lowest.", "Without spin–orbit coupling, a narrow gap in r²SCAN+rVV10 of a compound of Sb, Te, Hg or Tl can be too wide as well as too narrow.", "With spin–orbit coupling a gap in r²SCAN+rVV10 is usually too narrow, so it needn't be nearer the real one than the gap without."], "caution": "Some of these results are doubtful; see the notes after them.", "structure": {"cell": {"a": 16.594, "b": 4.597, "c": 8.405, "beta": 109.73}, "sites": [["Rb", "4i", 0.1371, 0, 0.5659], ["Li", "4i", 0.3188, 0, 0.0118], ["Ce", "2a", 0, 0, 0], ["Te", "4i", 0.1957, 0, 0.1762], ["Te", "4i", 0.4854, 0, 0.2378]], "relaxed_in": "r²SCAN+rVV10", "before_relaxation": {"source": "a calculated one from the Alexandria database", "space_group": "C2/m", "cell": {"a": 16.769, "b": 4.652, "c": 8.523, "beta": 109.45}, "sites": [["Rb", "4i", 0.1381, 0, 0.567], ["Li", "4i", 0.3197, 0, 0.0122], ["Ce", "2a", 0, 0, 0], ["Te", "4i", 0.1947, 0, 0.1723], ["Te", "4i", 0.4856, 0, 0.2344]]}}, "values": {"formation_energy_eV_per_atom": -1.348, "energy_above_hull_meV_per_atom": 17, "cohesive_energy_eV_per_atom": 3.49, "band_gap_eV": 0.75, "gap_is_direct": true, "least_direct_gap_eV": 0.75, "density_g_per_cm3": 4.6, "volume_Å3_per_atom": 33.53, "magnetic_order": "none", "formation_energy_with_spin_orbit_eV_per_atom": -1.348, "band_gap_with_spin_orbit_eV": 0.57, "least_direct_gap_with_spin_orbit_eV": 0.61, "dimensions_of_bonding": 3, "is_polar": false, "nearest_neighbours_Å": {"Li–Te": 2.75, "Ce–Te": 3.08, "Rb–Te": 3.69}, "neighbours": {"Rb": "7 Te at 3.69 to 3.81 Å", "Li": "4 Te (2 at 2.75, 1 at 2.78 and 1 at 2.83 Å) [LiTe₄ tetrahedron, angles 105 to 113°]", "Ce": "6 Te (2 at 3.08 and 4 at 3.11 Å) [CeTe₆ octahedron, angles 85 to 95°]", "Te1": "3 Li (2 at 2.75 and 1 at 2.83 Å), 1 Ce at 3.08 Å and 3 Rb (2 at 3.69 and 1 at 3.72 Å)", "Te2": "1 Li at 2.78 Å, 2 Ce at 3.11 Å and 4 Rb (2 at 3.79 and 2 at 3.81 Å)"}, "shortest_distances_of_other_pairs_Å": {"Li–Li": 3.2, "Li–Ce": 3.81, "Rb–Li": 3.94}, "lowest_mixture_of_other_formulas": [{"formula": "RbCeTe2", "space_group": "R-3m", "share_of_atoms": 0.444, "formation_energy_eV_per_atom": -1.664, "structure_is_from": "the Materials Project"}, {"formula": "Li2Te", "space_group": "Fm-3m", "share_of_atoms": 0.25, "formation_energy_eV_per_atom": -1.178, "structure_is_from": "the Materials Project"}, {"formula": "RbLiTe", "space_group": "P4/nmm", "share_of_atoms": 0.167, "formation_energy_eV_per_atom": -1.252, "structure_is_by_analogy": true}, {"formula": "Rb2Te3", "space_group": "Pnma", "share_of_atoms": 0.139, "formation_energy_eV_per_atom": -0.872, "structure_is_from": "the Materials Project"}], "energy_above_that_mixture_meV_per_atom": 17}, "notes_on_the_results": {"notes": ["Through its 4 Te, Li shares edges with 2 Li and 2 Ce, and corners with 2 Li (Li–Te–Li 113°) and 1 Ce. Through its 6 Te, Ce shares edges with 4 Li and 2 Ce, and corners with 2 Li. That count leaves out Rb.", "No moments survive from a start with parallel spins.", "The band gap is direct, at the zone-boundary point k = (1, 0, 0). The conduction bands are as low at Γ, to within 0.01 eV. Here k is in the reciprocal axes of the conventional cell.", "Its Ce comes out tetravalent, with no moment, which is doubtful in a compound without N, O, F or Cl: in our tests Ce was trivalent in all 30 such compounds that had a gap and a measured structure, though most of their formulas ask for that. So the real crystal, if it exists, may have moments on Ce, and then a narrower gap or none, whatever the method's usual error."]}, "run_times": {"relaxation_and_ground_state": ["The learned potential PET-MAD, first guess at the structure, which DFT may not use (9 atoms): 15 s on 4 vCPUs (AMD EPYC).", "r²SCAN+rVV10 single point, 3 runs (9 atoms): from 15 s (48 k-points) to 27 s (36 k-points, spin-polarised) on 4 vCPUs (Intel Xeon), summing to 68 s.", "r²SCAN+rVV10 relaxation (9 atoms, 64 k-points, 4 steps): 6 s on 16 vCPUs (AMD EPYC).", "r²SCAN+rVV10 single point with band energies (9 atoms, 80 k-points, bands at 141 k-points): 13 s on 16 vCPUs (AMD EPYC).", "r²SCAN+rVV10 single point with band energies (9 atoms, 80 k-points, bands at 17 k-points): 27 s on 4 vCPUs (Intel Xeon).", "r²SCAN+rVV10+SOC single point with band energies, 2 runs (9 atoms, 48 k-points): 9 s (bands at 10 k-points) and 16 s (with a search for the band edges over many further k-points) on 16 vCPUs (AMD EPYC).", "Together these used 19 vCPU-minutes."]}}